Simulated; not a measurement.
{"formula": "Hf3ZrO8", "space_group": "I-42m", "property": "relaxed structure and formation energy", "method": {"name": "r²SCAN", "program": "dft", "known_error": "On oxides and halides in our tests, it missed measured formation enthalpies by 0.07 eV per atom and volumes by 1% on average. Its competing phases and elements may have used one too. Put on one zero, their energies agreed within 0.13 meV per atom in nine of ten, but about one magnetic run in fifty ended in another state."}, "notes": ["A learned potential took the relaxation's first steps, and DFT finished it. No distortion of lower symmetry was looked for, except any that an order of spins or orbitals brings, so the crystal may be unstable against one.", "The values with spin–orbit coupling rest on a further run, with no atom moved. All the others leave it out.", "The hull is built from a list of measured and predicted phases of these elements, in the same method. Most of those were relaxed by a learned potential and then loosely by DFT, which in a few left the potential's cell as it was.", "In our tests the cohesive energies of 22 transition metals missed by 0.4 eV per atom on average, and a compound carries its elements' errors in proportion.", "A label such as Hf1 counts that element's sites, in the structure's order.", "The formation energy is relative to hcp Hf, ω-Zr (lower in r²SCAN than its usual form) and O₂ molecules.", "Our list of phases has no other structure of this formula, so none was compared.", "The gap in r²SCAN is typically 20 to 30% too narrow, by our tests."], "structure": {"cell": {"a": 5.067, "c": 10.419}, "sites": [["Hf", "2a", 0, 0, 0], ["Hf", "4d", 0, 0.5, 0.25], ["Zr", "2b", 0, 0, 0.5], ["O", "8i", 0.2487, 0.2487, 0.0985], ["O", "8i", 0.2498, 0.2498, 0.3478]], "relaxed_in": "r²SCAN", "before_relaxation": {"source": "an ordered model of a disordered alloy, made by putting other elements into a structure from the Materials Project or the Crystallography Open Database and relaxing it with the learned potential PET-OMat", "space_group": "I-42m", "cell": {"a": 5.087, "c": 10.503}, "sites": [["Hf", "2a", 0, 0, 0], ["Hf", "4d", 0, 0.5, 0.25], ["Zr", "2b", 0, 0, 0.5], ["O", "8i", 0.2485, 0.2485, 0.0971], ["O", "8i", 0.25, 0.25, 0.3461]]}}, "values": {"formation_energy_eV_per_atom": -3.744, "energy_above_hull_meV_per_atom": 43, "cohesive_energy_eV_per_atom": 7.7, "band_gap_eV": 5.04, "gap_is_direct": false, "least_direct_gap_eV": 5.06, "density_g_per_cm3": 9.37, "volume_Å3_per_atom": 11.15, "magnetic_order": "none", "formation_energy_with_spin_orbit_eV_per_atom": -3.74, "band_gap_with_spin_orbit_eV": 5.04, "least_direct_gap_with_spin_orbit_eV": 5.06, "dimensions_of_bonding": 3, "is_polar": false, "nearest_neighbours_Å": {"Hf–O": 2.06, "Zr–O": 2.07}, "neighbours": {"Hf1": "8 O (4 at 2.06 and 4 at 2.39 Å) [distorted HfO₈ cube]", "Hf2": "8 O (4 at 2.06 and 4 at 2.39 Å) [distorted HfO₈ cube]", "Zr": "8 O (4 at 2.07 and 4 at 2.39 Å) [distorted ZrO₈ cube]", "O1": "3 Hf (1 at 2.06 and 2 at 2.39 Å) and 1 Zr at 2.07 Å", "O2": "3 Hf (2 at 2.06 and 1 at 2.39 Å, the nearest two 121° apart) and 1 Zr at 2.39 Å"}, "shortest_distances_of_other_pairs_Å": {"Hf–Hf": 3.58, "Hf–Zr": 3.58}, "lowest_mixture_of_other_formulas": [{"formula": "HfO2", "space_group": "P2_1/c", "share_of_atoms": 0.75, "formation_energy_eV_per_atom": -3.802, "structure_is_from": "the Materials Project"}, {"formula": "ZrO2", "space_group": "P2_1/c", "share_of_atoms": 0.25, "formation_energy_eV_per_atom": -3.742, "structure_is_from": "the Materials Project"}], "energy_above_that_mixture_meV_per_atom": 43}, "notes_on_the_results": {"notes": ["Through its 8 O, each Hf shares edges with 8 Hf and 4 Zr. Through its 8 O, Zr shares edges with 12 Hf.", "No moments survive from a start with parallel spins.", "The band gap is indirect, from the zone-boundary point k = (0, 0, 1) to Γ. The least direct gap lies at Γ. Here k is in the reciprocal axes of the conventional cell."]}, "run_times": {"relaxation_and_ground_state": ["The learned potential PET-MAD, first guess at the structure, which DFT may not use (12 atoms): 13 s on 4 vCPUs (Intel Xeon).", "r²SCAN single point, 3 runs (12 atoms): from 9 s (75 k-points) to 17 s (75 k-points, spin-polarised) on 4 vCPUs (Intel Xeon), summing to 39 s.", "r²SCAN relaxation (12 atoms, 75 k-points, 5 steps): 3 s on one H100 GPU.", "r²SCAN single point with band energies, 2 runs (12 atoms, 75 k-points): 10 s (bands at 22 k-points) and 18 s (bands at 55 k-points) on 4 vCPUs (Intel Xeon 6975P-C).", "r²SCAN+SOC single point with band energies (12 atoms, 75 k-points, bands at 8 k-points): 20 s on 4 vCPUs (AMD EPYC 9R45).", "Together these used 6.7 vCPU-minutes and 3 s of an H100."]}}